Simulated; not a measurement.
{"film": "amorphous In–Ga oxide (In:Ga = 3:1)", "defect": "one added H", "method": "Plane-wave PAW DFT in VASP 6.6.1, with the potentials In_d, Ga_d_GW, Zn, O and H, at 450 eV, in a periodic amorphous cell of about 72 metal atoms, made self-consistent at the one k-point (¼, ¼, ¼). Each run begins with a rough one in PBEsol, which in a charged cell gives a BRMIX warning, as it starts from neutral atoms. Every run is a single point at a structure that r²SCAN relaxed in our DFT code, in a cell that a learned potential had quenched. A defect's structure is a minimum from a search about one site. It needn't be the lowest there, nor its charge the stable one. The cell has one defect for about 100 O, and a uniform background cancels any charge. Its O are matched to the perfect film's by the least movement, which also names any vacant site, and a distance from the defect is from the nearest of that site and its H. The O K edge is the absorption of X-rays by one O's 1s electron, in the dipole approximation, as the mean of three polarisations. The cell is made self-consistent, without spin, with a whole 1s electron or half of one taken from that O and from the cell, in the meta-GGA r²SCAN or LAK. With that density held, the empty levels are found at four special k-points. A line's energy is its level, plus the cost in total energy of the whole hole in the same functional, plus one constant for each method, which puts crystalline ZnO's highest peak at 537.6 eV, the median of seven published spectra, which span 1.1 eV. Lines are Gaussians, 1 eV wide at half height, and there are no vibrations or excitations of a second electron. Everything is for 528 to 548 eV. The edge is where the cross-section first reaches 0.25 Mb, the mean energy is weighted by it, and a peak is a maximum that stands out by 3% of the highest. An initial-state shift is the depth of r²SCAN's 1s level with no hole, less the mean in the perfect cell. For that, the levels of the half of the atoms that lie furthest from the defect are aligned with the perfect cell's. The O is the hydroxyl's, or at a vacancy the one within 4 Å whose level the vacancy changes most, up or down. It's compared with the O at the same site of the perfect film. A film's spectrum would be the mean over all its O. The initial-state shifts aren't corrected for the charged defect's periodic images or background. In, Ga and Zn count as bonded to O within 2.65, 2.35 and 2.5 Å, and to H within 2.45, 2.2 and 2.25, and H to O within 1.3.", "film's_making": "The film is modelled by 8 cubic, periodic and stoichiometric cells of 180 atoms, with no surface and no hydrogen of their own. A learned potential cooled each from a melt, at 10 K/ps from 1,900 to 700 K, at no pressure. r²SCAN relaxed the cells to zero pressure, though a cube keeps a shear stress of about 1 GPa, and aged them: it put a vacancy (neutral, and +2) or a proton at each O, or a hydride beside each metal atom, relaxed, undid that and relaxed again, and kept any form that was over 0.04 eV lower with no O–O or metal–metal bond. A wider search can still find lower ones. A sputtered or ALD film isn't made so, and its structure may differ.", "known_errors": "At three sites in r²SCAN with a whole hole, a 3×3×3 mesh in place of the four k-points changed the cross-section by 1% on average, and moved the edge and peaks by at most 0.1 eV, though a faint peak can come or go. No larger cell was tried, and no second code has repeated a spectrum.", "lab_check": "Six measured peaks of crystalline β-Ga₂O₃, In₂O₃ and Mg(OH)₂ were compared with our nearest ones. On the scale that we had fixed beforehand, from the highest peaks of ZnO and MgO, r²SCAN's with a whole hole were 1.0 eV off on average, or 30% of the peaks' spacing, which misses our bar of 15%. That matched different peaks of MgO, so after seeing the spectra we set the scale here on ZnO alone. On it the miss is 0.5 eV (15%) with a whole hole in either functional, which is no fresh test. Half a hole does as well on the oxides, but gives no separate first peak in the hydroxide. The heights weren't checked, and we found no measured spectrum of a film like these or of a defect.", "series": "O K edges: added H atoms in amorphous In–Ga oxide (In:Ga = 3:1)", "cell": {"name": "cell 4, site 145", "atoms_with_no_defect": "In54 Ga18 O108", "side_Å": 13.26, "film's_density_g/cm³": 6.51}, "charge": "+1", "hydrogen_is": "a hydroxyl", "atoms_within_4_Å_of_the_defect_or_described_below,_by_their_numbers_in_this_cell,_xyz_in_Å": "H 180: 0.00 0.00 0.00; O 101: 0.41 -0.88 0.03; O 73: -0.88 1.86 -1.24; O 108: -0.82 -0.44 2.31; In 43: 0.73 -1.62 -1.89; In 38: -1.00 -2.19 1.07; Ga 57: 0.95 -0.04 2.64; In 51: -2.42 0.33 -1.40; O 149: -2.70 -1.07 0.14; O 145: -1.47 -1.36 -2.34; O 133: 1.21 1.76 2.39; In 44: 0.98 1.99 -2.31; O 134: 2.42 2.05 -0.74; O 96: 0.55 0.02 -3.21; O 110: 2.65 -0.45 1.86; O 167: 2.82 -1.03 -1.71; In 24: -1.92 3.13 0.35; In 21: 3.07 1.67 1.28; O 166: 1.97 -3.23 0.16; Ga 55: -2.24 0.48 3.08; In 10: 3.48 -1.66 0.24; O 124: -2.19 2.21 2.39; O 76: -1.57 -3.65 -0.46; O 157: -3.38 2.04 -0.65", "about_this_form": ["The film doesn't go back once this defect is undone, so its changes include a lasting rearrangement."], "O": "atom 101", "is": "a hydroxyl's O", "neighbours_(and_how_many_O_each_metal_has)": "In at 2.08 Å (5 O), In at 2.19 Å (6 O); H at 0.970 Å", "from_the_defect_Å": 0.97, "in_the_perfect_film": "In at 2.09 Å (5 O), In at 2.15 Å (6 O), Ga at 2.16 Å (5 O), In at 2.38 Å (6 O)", "moved_from_there_Å": 0.35, "initial-state_shift_in_r²SCAN_eV": 0.9, "of_which_the_change_from_the_perfect_film_eV": 0.85, "absorption_in_the_perfect_film": {"cross-section_in_Mb_at_every_0.5_eV_from_528_eV": {"r²SCAN, whole hole": "0.00 0.00 0.00 0.00 0.02 0.06 0.14 0.27 0.50 0.84 1.12 1.04 0.88 0.76 0.55 0.53 0.59 0.64 0.68 0.66 0.66 0.68 0.66 0.58 0.51 0.48 0.47 0.46 0.44 0.42 0.39 0.33 0.32 0.33 0.31 0.31 0.33 0.34 0.35 0.36 0.36", "r²SCAN, half a hole": "0.00 0.00 0.00 0.01 0.04 0.10 0.18 0.30 0.51 0.85 1.14 1.13 1.01 0.88 0.72 0.71 0.73 0.75 0.72 0.73 0.81 0.90 0.84 0.74 0.67 0.61 0.58 0.56 0.54 0.52 0.45 0.41 0.41 0.38 0.37 0.37 0.39 0.40 0.40 0.41 0.40", "LAK, whole hole": "0.00 0.00 0.00 0.00 0.02 0.06 0.15 0.28 0.51 0.84 1.10 1.03 0.87 0.74 0.53 0.51 0.57 0.62 0.66 0.63 0.63 0.66 0.63 0.54 0.48 0.45 0.45 0.45 0.44 0.42 0.40 0.33 0.31 0.32 0.31 0.31 0.32 0.34 0.35 0.36 0.36"}, "peaks_in_eV_(and_Mb)": {"r²SCAN, whole hole": "533.1 (1.13), 538.6 (0.69)", "r²SCAN, half a hole": "533.2 (1.17), 538.5 (0.90)", "LAK, whole hole": "533.1 (1.11), 537.0 (0.66)"}, "edge_eV": {"r²SCAN, whole hole": 531.43, "r²SCAN, half a hole": 531.31, "LAK, whole hole": 531.4}, "mean_energy_eV": {"r²SCAN, whole hole": 538.2, "r²SCAN, half a hole": 538.32, "LAK, whole hole": 538.19}}, "absorption_with_the_defect": {"cross-section_in_Mb_at_every_0.5_eV_from_528_eV": {"r²SCAN, whole hole": "0.00 0.00 0.00 0.00 0.00 0.00 0.00 0.01 0.03 0.08 0.17 0.36 0.68 1.13 1.46 1.38 1.13 0.85 0.68 0.68 0.72 0.76 0.70 0.64 0.62 0.61 0.55 0.49 0.46 0.42 0.37 0.39 0.43 0.42 0.40 0.39 0.38 0.36 0.34 0.36 0.40", "r²SCAN, half a hole": "0.00 0.00 0.00 0.00 0.00 0.00 0.00 0.01 0.04 0.09 0.16 0.28 0.45 0.69 0.86 0.93 1.12 1.13 0.94 0.84 0.86 0.93 0.92 0.88 0.87 0.83 0.72 0.65 0.60 0.52 0.48 0.51 0.53 0.51 0.47 0.44 0.41 0.38 0.38 0.42 0.43", "LAK, whole hole": "0.00 0.00 0.00 0.00 0.00 0.00 0.00 0.01 0.03 0.09 0.18 0.38 0.72 1.17 1.51 1.38 1.05 0.81 0.67 0.65 0.69 0.71 0.66 0.60 0.58 0.58 0.55 0.48 0.45 0.43 0.39 0.38 0.42 0.42 0.39 0.38 0.37 0.35 0.34 0.35 0.39"}, "peaks_in_eV_(and_Mb)": {"r²SCAN, whole hole": "535.1 (1.48), 538.4 (0.76), 544.1 (0.43)", "r²SCAN, half a hole": "536.2 (1.17), 538.6 (0.93), 544.0 (0.53)", "LAK, whole hole": "535.1 (1.53), 538.4 (0.71), 544.2 (0.42)"}, "edge_eV": {"r²SCAN, whole hole": 533.25, "r²SCAN, half a hole": 533.4, "LAK, whole hole": 533.23}, "mean_energy_eV": {"r²SCAN, whole hole": 539.04, "r²SCAN, half a hole": 539.64, "LAK, whole hole": 538.99}}, "change_from_the_perfect_film_eV": {"edge": {"r²SCAN, whole hole": 1.83, "r²SCAN, half a hole": 2.09, "LAK, whole hole": 1.83}, "mean energy": {"r²SCAN, whole hole": 0.84, "r²SCAN, half a hole": 1.32, "LAK, whole hole": 0.8}}, "run_times": ["r²SCAN ground state, with core levels and field gradients, in VASP, 2 runs (180 to 181 atoms): 552 to 568 s each on 16 vCPUs (AMD EPYC, Intel Xeon).", "r²SCAN single point with a core hole, and its absorption at that density, in VASP, 2 runs (180 to 181 atoms): 2,049 to 2,605 s each on 16 vCPUs (AMD EPYC, Intel Xeon).", "r²SCAN single point with half a core hole, and its absorption at that density, in VASP, 2 runs (180 to 181 atoms): 2,221 to 2,545 s each on 16 vCPUs (AMD EPYC, Intel Xeon).", "LAK single point with a core hole, and its absorption at that density, in VASP, 2 runs (180 to 181 atoms): 2,494 to 3,876 s each on 16 vCPUs (Intel Xeon).", "LAK ground state, with core levels and field gradients, in VASP, 2 runs (180 to 181 atoms): 940 to 952 s each on 16 vCPUs (AMD EPYC, Intel Xeon)."]}